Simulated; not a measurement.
{"formula": "Lu2Ir2O7", "space_group": "Fd-3m", "property": "relaxed structure and formation energy", "method": {"name": "r²SCAN", "program": "Our DFT code, and our DFT code for spin–orbit coupling, in r²SCAN's locally collinear form", "known_error": "On oxides and halides in our tests, it missed measured formation enthalpies by 0.07 eV per atom and volumes by 1% on average. Its competing phases and elements may have used one too. Put on one zero, their energies agreed within 0.13 meV per atom in nine of ten, but about one magnetic run in fifty ended in another state."}, "notes": ["A learned potential took the relaxation's first steps, and DFT finished it. No distortion of lower symmetry was looked for, except any that an order of spins or orbitals brings, so the crystal may be unstable against one.", "The values with spin–orbit coupling rest on a further run, with no atom moved and the spins started along c. All the others leave it out. In our tests on six compounds, our DFT code and VASP differed by 0.01 eV per atom on average in the coupling's effect on the formation energy.", "The hull is built from a list of measured and predicted phases of these elements, in the same method. Most of those were relaxed by a learned potential and then loosely by DFT, which in a few left the potential's cell as it was.", "In our tests the cohesive energies of 22 transition metals missed by 0.4 eV per atom on average, and a compound carries its elements' errors in proportion.", "The states at the Fermi level are averaged over about 0.1 eV.", "A label such as O1 counts that element's sites, in the structure's order.", "The formation energy is relative to hcp Lu (ferromagnetic in r²SCAN, unlike the real metal; the moments lower that metal by about 25 meV per Lu atom), fcc Ir and O₂ molecules.", "Our list of phases has no other structure of this formula, so none was compared.", "Without a U, r²SCAN can turn an insulating oxide or halide with moments into a metal.", "The magnetic orders were compared without spin–orbit coupling, which is strong on Ir, and can change which is lowest.", "r²SCAN can give a metal moments that are too large, or that the real one lacks, and can choose the wrong order."], "caution": "Some of these results are doubtful; see the notes after them.", "structure": {"origin_choice": 2, "cell": {"a": 10.066}, "sites": [["Lu", "16c", 0, 0, 0], ["Ir", "16d", 0.5, 0.5, 0.5], ["O", "8a", 0.125, 0.125, 0.125], ["O", "48f", 0.4102, 0.125, 0.125]], "relaxed_in": "r²SCAN", "before_relaxation": {"source": "a guess, made by putting other elements into another crystal's structure, and relaxing or resizing it with learned potentials", "space_group": "Fd-3m", "origin_choice": 2, "cell": {"a": 10.079}, "sites": [["Lu", "16c", 0, 0, 0], ["Ir", "16d", 0.5, 0.5, 0.5], ["O", "8a", 0.125, 0.125, 0.125], ["O", "48f", 0.411, 0.125, 0.125]]}}, "values": {"formation_energy_eV_per_atom": -2.27, "energy_above_hull_meV_per_atom": 2, "cohesive_energy_eV_per_atom": 6.16, "band_gap_eV": 0.0, "states_at_fermi_level_per_eV_per_atom": 0.24, "unenhanced_sommerfeld_coefficient_mJ_per_K2_per_mol_of_atoms": 0.56, "density_g_per_cm3": 11.02, "volume_Å3_per_atom": 11.59, "magnetic_order": "ferromagnetic", "kind_of_order_is_decided_in_this_method": false, "net_moment_μB_per_formula_unit": 2.0, "formation_energy_with_spin_orbit_eV_per_atom": -2.286, "band_gap_with_spin_orbit_eV": 0.0, "states_at_fermi_level_with_spin_orbit_per_eV_per_atom": 0.29, "dimensions_of_bonding": 3, "is_polar": false, "nearest_neighbours_Å": {"Ir–O": 2.0, "Lu–O": 2.18}, "neighbours": {"Lu": "8 O (2 at 2.18 and 6 at 2.40 Å) [distorted LuO₈ cube]", "Ir": "6 O at 2.00 Å [IrO₆ octahedron, angles 80 to 100°]", "O1": "4 Lu at 2.18 Å", "O2": "2 Ir at 2.00 Å (126° apart) and 2 Lu at 2.40 Å"}, "shortest_distances_of_other_pairs_Å": {"Lu–Lu": 3.56, "Lu–Ir": 3.56, "Ir–Ir": 3.56}, "lowest_mixture_of_other_formulas": [{"formula": "IrO2", "space_group": "P4_2/mnm", "share_of_atoms": 0.545, "formation_energy_eV_per_atom": -0.949, "structure_is_from": "the Materials Project"}, {"formula": "Lu2O3", "space_group": "Ia-3", "share_of_atoms": 0.455, "formation_energy_eV_per_atom": -3.86, "structure_is_from": "the Materials Project"}], "energy_above_that_mixture_meV_per_atom": 2}, "notes_on_the_results": {"notes": ["Through its 8 O, Lu shares edges with 6 Lu and 6 Ir. Through its 6 O, Ir shares edges with 6 Lu, and corners with 6 Ir (Ir–O–Ir 126°).", "The relaxed crystal is itself among the listed phases, one built by analogy with a form of Y₂Ir₂O₇.", "The magnetic order is undecided, since the lowest states are too close to rank with confidence.", "The Ir ions lie on a symmetry axis and, by a rough count from the net moment, may have their d level partly filled, and no run started from a Jahn–Teller distortion that alternates from ion to ion. So r²SCAN could have missed a gap that needs such a distortion, or an order of the orbitals or charges.", "The run with the coupling was started afresh, and also from larger moments. The starts ended within 0.1 meV per atom of each other, and the first is given.", "With spin–orbit coupling, Ir's spin density can point many ways within each atom, and r²SCAN has no unique form for that. The run with it takes the locally collinear form, which follows the spin's direction at each point. The gap and Ir's spin can depend strongly on that choice, and on the code. The projected form, which is our DFT code's default and takes only the spin along one axis, tends to give narrower gaps, and the multicollinear form wider ones. None is known to be the most accurate. We haven't tested this form's energies or densities of states against another code."]}, "run_times": {"relaxation_and_ground_state": ["The learned potential PET-MAD, first guess at the structure, which DFT may not use (22 atoms): 10 s on 4 vCPUs (AMD EPYC).", "Our DFT code, r²SCAN single point, 4 runs (22 atoms): from 9 s (5×5×5 k-mesh, light settings) to 19 s (4×4×4 k-mesh, spin-polarised) on 4 vCPUs (AMD EPYC), summing to 60 s.", "Our DFT code, r²SCAN single point, 7 runs (spin-polarised): from 11 s (22 atoms, 7×7×7 k-mesh) to 1.9 min (44 atoms, 256 k-points) on 16 vCPUs (AMD EPYC), summing to 5.3 min.", "Our DFT code, r²SCAN relaxation, 3 runs (spin-polarised): from 20 s (22 atoms, 6×6×6 k-mesh, 5 steps) to 55 s (44 atoms, 72 k-points, 6 steps) on 16 vCPUs (AMD EPYC), summing to 2.1 min.", "Our DFT code, r²SCAN single point (22 atoms, 5×5×5 k-mesh, spin-polarised, light settings): 31 s on 16 vCPUs (AMD EPYC).", "Our DFT code, r²SCAN single point with band energies, 2 runs (22 atoms, 8×8×8 k-mesh, spin-polarised): 18 s (bands at 12 k-points) and 23 s (bands at 47 k-points) on 16 vCPUs (AMD EPYC).", "Our DFT code, r²SCAN single point (22 atoms, 4×4×4 k-mesh, with the density of states on a finer mesh, spin-polarised): 42 s on 16 vCPUs (Intel Xeon).", "Our DFT code, r²SCAN+SOC single point, 2 runs (22 atoms, 4×4×4 k-mesh, with the density of states on a finer mesh): 90 s to 3.9 min each on 16 vCPUs (Intel Xeon).", "Together these used 4.0 vCPU-hours."]}}